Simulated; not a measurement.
{"formula": "Li4CoHfO6", "space_group": "C2", "property": "magnetic ground state among collinear orders", "method": {"name": "r²SCAN+U (U = 2.3 eV on Co)", "program": "dft", "known_error": "On oxides and halides with a U in our tests, it told rightly whether a magnet has a net moment or is an antiferromagnet in 158 of 184, missed measured ordered moments by 0.3 μB on average, and gave an order to 10 of 11 that really have none. Its competing phases and elements may have used any of our builds. Put on one zero, their energies agreed within 0.13 meV per atom in nine of ten, but about one magnetic run in fifty ended in another state."}, "notes": ["The moments are spins alone, and a site's is that within a sphere whose radius is about 0.4 of its atom's shortest bond.", "The values with spin–orbit coupling rest on a further run, with no atom moved and the spins started along c. All the others leave it out.", "In our tests on oxides, the gap in r²SCAN with a U missed measured ones by 0.5 eV on average, and was about as often too wide as too narrow."], "caution": "Some of these results are doubtful; see the notes after them.", "structure": {"cell": {"a": 5.087, "b": 8.913, "c": 5.058, "beta": 108.3}, "sites": [["Li", "2a", 0, 0, 0], ["Li", "2a", 0, 0.3217, 0], ["Li", "2a", 0, 0.7044, 0], ["Li", "2b", 0, 0.1734, 0.5], ["Co", "2b", 0, 0.8397, 0.5], ["Hf", "2b", 0, 0.5081, 0.5], ["O", "4c", 0.2208, 0.6844, 0.7324], ["O", "4c", 0.235, 0.8438, 0.2736], ["O", "4c", 0.2291, 0.9882, 0.7297]], "relaxed_in": "r²SCAN+U (U = 2.3 eV on Co)", "starting_structure": "a calculated one from the Open Quantum Materials Database"}, "values": {"magnetic_order": "antiferromagnetic", "kind_of_order_is_decided_in_this_method": true, "net_moment_μB_per_formula_unit": 0.0, "site_moments_μB": {"Co": [1.06, -1.06]}, "with_spin_orbit": {"sizes_of_spin_moments_μB": {"Co": 1.06}}, "without_it_on_the_same_k_points": {"sizes_of_spin_moments_μB": {"Co": 1.06}}, "list_of_orders": [{"order": "the ground state's order (spins opposed in all of the Co–Co pairs at 5.06 Å, all at 5.09 Å and half at 5.13 Å)", "energy_meV_per_magnetic_atom": -0.9}, {"order": "spins opposed in none of the Co–Co pairs at 5.06 Å, all at 5.09 Å and half at 5.13 Å", "energy_meV_per_magnetic_atom": -0.7}, {"order": "spins opposed in all of the Co–Co pairs at 5.06 Å, none at 5.09 Å and all at 5.13 Å", "energy_meV_per_magnetic_atom": -0.7}, {"order": "spins opposed in none of the Co–Co pairs at 5.06 Å, none at 5.09 Å and all at 5.13 Å", "energy_meV_per_magnetic_atom": -0.5}, {"order": "parallel spins", "energy_meV_per_magnetic_atom": 0}]}, "ground_state": {"method": "r²SCAN+U", "program": "dft", "energy_above_hull_meV_per_atom": 42}, "notes_on_the_results": {"notes": ["By their coarse meshes of k-points, the list's energies can be several meV off.", "The lowest orders that were compared lie within 1 meV per magnetic atom of each other, so in this method the crystal would order only below about 10 K, if at all, unless other pairs of spins couple more strongly.", "Spins are opposed in all of the Co–Co pairs at 5.06 Å and in all at 5.09 Å. The spins form alternating (1 1 −1) layers, 3.7 Å apart.", "This is the lowest state found from 11 collinear starts. The list's distances and energies, per Co, are from rougher runs with fewer k-points, on the structure relaxed from parallel spins. With the full k-points, and relaxed only where that promised a gain, this state lies 0.9 meV per Co below parallel spins. Relaxing this order promised next to no gain, so its structure is the one to which the parallel start relaxed. The list leaves out further states, from −0.2 up.", "The electrons with a U may settle in several states, and this is the lowest that a search found in this cell. With parallel spins, the high-spin state, with moments of up to 3.2 μB, lies 81 meV per atom higher."]}}